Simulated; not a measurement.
{"formula": "RaLa3Ni2O8", "space_group": "Amm2", "property": "orbital make-up of the electronic states", "method": {"name": "r²SCAN+U (U = 2.4 eV on Ni), with Löwdin's projections of the states", "program": "our DFT code", "known_error": "In our tests on eleven compounds of Cr to Ni, VASP's U, which acts on other orbitals than our DFT code's, gave the d states 1 to 9 points more of the valence edge, in one made the lowest empty state another band's, and moved the d states' centre up by up to 0.4 eV and the anion's p down by up to 0.6 in the five where those were compared, while another choice of orbitals often changes a share by 10 to 60% of itself."}, "notes": ["Our DFT code projects the states on free atoms' orbitals, made orthogonal by Löwdin's method, and our own script averages over energy, so counts and shares are approximate.", "A shell's centre is the mean energy of the middle 80% of its filled states, over all its element's atoms, and its marks are the means around their 10% and 90% points. Its count includes its share of the bonds, so a formally empty shell has one too.", "What a shell has below the lowest energy that is counted, as in the 2s bands of N, O and F, is left out, so its count can be short.", "Energies are from the valence-band top, and states are counted down to −12 eV. A shell may have gaps between its marks, so its centre is a mean and needn't be a level. Weight in a distant band can pull a mark far out, and the centre too.", "The U lowers the filled states of the shell that it acts on and raises the empty ones, so these figures depend on its size.", "The shares of the highest filled and the lowest empty state are means over any states that are degenerate with them. Those within 0.3 eV can differ, since a flatter band nearby can outweigh that state.", "The rest of the states lies in shells that aren't named, such as most elements' outer s, or in no orbital, as between the atoms. Most metals' empty p shells aren't projected on, so their neighbours' counts and shares take in part of that weight.", "The empty d shell of Ra is projected on for the shares, and not for the counts.", "The d shells of Ra and La are wide enough to take in part of the neighbours' states, so their weight in the filled states can be too high.", "The f shell of La is empty in the free atom, so its count is mixed in from other states, and its weight in the filled states depends much on the projection.", "The values leave out spin–orbit coupling.", "The remaining notes are on the crystal's structure and ground state.", "Nearly all the compounds of Ra from which the hull is built are copies of like elements' compounds, so a missing competing phase is likelier than usual.", "In our tests on oxides of divalent Mn or Ni, the gap in r²SCAN with a U was mostly too narrow, by up to 1.8 eV.", "r²SCAN+U can choose the wrong magnetic order, or give one to a crystal that really has none."], "caution": "The crystal's structure or ground state is in some doubt; see the notes after the results.", "structure": {"cell": {"a": 5.515, "b": 5.469, "c": 12.919}, "sites": [["Ra", "2a", 0, 0, 0], ["La", "2a", 0, 0, 0.2812], ["La", "2b", 0.5, 0, 0.5089], ["La", "2b", 0.5, 0, 0.7848], ["Ni", "2a", 0, 0, 0.6442], ["Ni", "2b", 0.5, 0, 0.1431], ["O", "2a", 0, 0, 0.4686], ["O", "2a", 0, 0, 0.7995], ["O", "2b", 0.5, 0, 0.3283], ["O", "2b", 0.5, 0, 0.9709], ["O", "8f", 0.2642, 0.2517, 0.1531]], "relaxed_in": "r²SCAN+U (U = 2.4 eV on Ni)", "starting_structure": "a guess, made by putting other elements into another crystal's structure, with its cell estimated from like compounds, by learned potentials and a fit to DFT's volumes"}, "values": {"filled_shells": {"La 5d": {"electrons_per_atom": 1.2, "centre_eV": -2.81, "lower_mark_eV": -5.2, "upper_mark_eV": -1.4}, "La 4f": {"electrons_per_atom": 0.2, "centre_eV": -2.0, "lower_mark_eV": -4.3, "upper_mark_eV": -1.0}, "Ni 3d": {"electrons_per_atom": 8.1, "centre_eV": -3.48, "lower_mark_eV": -5.5, "upper_mark_eV": -1.2}, "O 2p": {"electrons_per_atom": 5.0, "centre_eV": -2.4, "lower_mark_eV": -5.0, "upper_mark_eV": -1.0}}, "shares_within_0.3_eV_of_the_valence_band_top_percent": {"O 2p": 71, "Ni 3d": 21, "La 5d": 2, "La 4f": 1, "Ra 6d": 1, "the rest": 6}, "shares_within_0.3_eV_of_the_conduction_band_bottom_percent": {"O 2p": 62, "Ni 3d": 30, "La 4f": 1, "La 5d": 1, "Ra 6d": 1, "the rest": 5}, "shares_of_the_highest_filled_state_percent": {"O 2p": 73, "Ni 3d": 19, "La 5d": 2, "La 4f": 1, "Ra 6d": 1, "the rest": 5}, "shares_of_the_lowest_empty_state_percent": {"O 2p": 62, "Ni 3d": 33, "La 4f": 1, "La 5d": 1, "the rest": 4}, "other_spins_edge_below_the_valence_band_top_eV": 0.42, "other_spins_edge_above_the_conduction_band_bottom_eV": 1.67, "top_and_bottom_have_opposite_spins": false}, "ground_state": {"method": "r²SCAN+U", "program": "our DFT code", "energy_above_hull_meV_per_atom": 36, "magnetic_order": "ferromagnetic", "kind_of_order_is_decided_in_this_method": false}, "notes_on_the_results": {"notes": ["The remaining notes are on the crystal's structure and ground state.", "The magnetic order is undecided, since the lowest states are too close to rank with confidence.", "The electrons with a U may settle in several states, and this is the lowest that a search found in this cell."]}, "run_times": {"this_property": ["Our DFT code, r²SCAN+U single point with density of states, 2 runs (14 atoms, 6×6×6 k-mesh, 1,210-point k-mesh for the density of states, spin-polarised): 3.0 to 3.3 min each on 16 vCPUs (Intel Xeon).", "Of these, the runs added for the analysis of the shells (methods run: r²SCAN+U) used 47 vCPU-minutes.", "Of these, the runs added for the analysis of the band edges (methods run: r²SCAN+U) used 52 vCPU-minutes.", "A calculation may also rest on runs that weren't added for it."]}}